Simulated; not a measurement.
{"series": "Ions by the loss of X from Ru(EtCp)X, in the gas", "what_changes": "the ligand X", "about": "These values are gathered from the members' own records, and the series may have further members that aren't given here. A pair of members is compared in the methods that have both. The methods disagree on it if two put it in opposite orders, each by more than any stated margin, and it's otherwise too close to tell if one is within that margin. Signs are counted likewise. A percentage is null where the mean size is within the margin. Agreement between methods doesn't show that they're right.", "quantities": [{"quantity": "the threshold at 0 K of dissociative attachment, with the electron on what is lost, in eV", "methods_and_checks": ["A threshold is the least energy that an electron has to bring for the parts at rest, with no barrier or resonance calculated, and a negative one means that the step gives out energy. Single points in PySCF, in a triple-zeta basis with diffuse functions (quadruple zeta for CCSD(T)), on ωB97X-D3(BJ) structures, with a shared spin–orbit shift and, unless the value is vertical, zero-point energy. A member may never have been made. Each ion has the lowest form that any start reached. Other isomers weren't searched for, and may lie lower. Thresholds of attachment aren't checked against measurements."], "members": [{"member": "e⁻ + Ru(EtCp)2 → Ru(EtCp) + EtCp⁻ (X = EtCp, ethylcyclopentadienyl)", "ωB97M-V": 4.25, "PBE0-D3(BJ)": 4.24, "r²SCAN-D4": 4.24, "B2GP-PLYP-D3(BJ)": 4.59}, {"member": "e⁻ + Ru(EtCp)Me → Ru(EtCp) + CH3⁻ (X = Me)", "ωB97M-V": 2.91, "PBE0-D3(BJ)": 3.01, "r²SCAN-D4": 3.07, "B2GP-PLYP-D3(BJ)": 3.07}, {"member": "e⁻ + Ru(EtCp)Et → Ru(EtCp) + C2H5⁻ (X = Et)", "note": "Ru(EtCp)Et has 1 further Ru–C contact at a bonding distance (2.30 Å) and 1 further Ru–H contact at a bonding distance (1.82 Å).", "ωB97M-V": 3.37, "PBE0-D3(BJ)": 3.48, "r²SCAN-D4": 3.55, "B2GP-PLYP-D3(BJ)": 3.59}], "agreement": {"margin": 0.05, "all methods": {"on_each_member's_sign": {"agree": 3, "disagree": 0}, "on_each_pair's_order": {"agree": 3, "disagree": 0}}, "PBE0-D3(BJ) against ωB97M-V": {"on_each_member's_sign": {"agree": 3, "disagree": 0}, "on_each_pair's_order": {"agree": 3, "disagree": 0}, "mean_difference": 0.0667, "mean_absolute_difference_as_percent_of_the_mean_size": 2.1, "mean_absolute_difference_in_changes_between_members_as_percent_of_their_mean_size": 9.0}, "r²SCAN-D4 against ωB97M-V": {"on_each_member's_sign": {"agree": 3, "disagree": 0}, "on_each_pair's_order": {"agree": 3, "disagree": 0}, "mean_difference": 0.11, "mean_absolute_difference_as_percent_of_the_mean_size": 3.3, "mean_absolute_difference_in_changes_between_members_as_percent_of_their_mean_size": 14.2}, "B2GP-PLYP-D3(BJ) against ωB97M-V": {"on_each_member's_sign": {"agree": 3, "disagree": 0}, "on_each_pair's_order": {"agree": 3, "disagree": 0}, "mean_difference": 0.24, "mean_absolute_difference_as_percent_of_the_mean_size": 6.8, "mean_absolute_difference_in_changes_between_members_as_percent_of_their_mean_size": 13.4}}}, {"quantity": "the threshold at 0 K of dissociative ionisation, in eV", "methods_and_checks": ["A threshold is the least energy that an electron has to bring for the parts at rest, with no barrier or resonance calculated, and a negative one means that the step gives out energy. Single points in PySCF, in a triple-zeta basis with diffuse functions (quadruple zeta for CCSD(T)), on ωB97X-D3(BJ) structures, with a shared spin–orbit shift and, unless the value is vertical, zero-point energy. A member may never have been made. Each ion has the lowest form that any start reached. Other isomers weren't searched for, and may lie lower. The check that follows covers only the members that are marked as within it. On 16 measured thresholds of dissociative ionisation (of halomethanes, three hydrides and three carbonyls), ωB97M-V is off by a mean of 0.25 eV (2.1%), which passes the limit of 3% that was set beforehand, as do its trends."], "members": [{"member": "e⁻ + Ru(EtCp)2 → Ru(EtCp)⁺ + EtCp + 2 e⁻ (X = EtCp, ethylcyclopentadienyl)", "ωB97M-V": 11.43, "PBE0-D3(BJ)": 11.35, "r²SCAN-D4": 11.32, "B2GP-PLYP-D3(BJ)": 11.7}, {"member": "e⁻ + Ru(EtCp)(dmpd) → Ru(EtCp)⁺ + dmpd + 2 e⁻ (X = dmpd, 2,4-dimethylpentadienyl)", "note": "In the reference determinant of B2GP-PLYP-D3(BJ), dmpd is a mixture of spins (⟨S²⟩ is 0.94, against 0.75 for a pure doublet), which makes B2GP-PLYP-D3(BJ) less sure.", "ωB97M-V": 10.68, "PBE0-D3(BJ)": 10.61, "r²SCAN-D4": 10.62, "B2GP-PLYP-D3(BJ)": 11.11}, {"member": "e⁻ + Ru(EtCp)Me → Ru(EtCp)⁺ + CH3 + 2 e⁻ (X = Me)", "ωB97M-V": 8.49, "PBE0-D3(BJ)": 8.44, "r²SCAN-D4": 8.46, "B2GP-PLYP-D3(BJ)": 8.41}, {"member": "e⁻ + Ru(EtCp)Et → Ru(EtCp)⁺ + C2H5 + 2 e⁻ (X = Et)", "note": "Ru(EtCp)Et has 1 further Ru–C contact at a bonding distance (2.30 Å) and 1 further Ru–H contact at a bonding distance (1.82 Å).", "ωB97M-V": 8.65, "PBE0-D3(BJ)": 8.59, "r²SCAN-D4": 8.62, "B2GP-PLYP-D3(BJ)": 8.63}], "agreement": {"margin": 0.05, "all methods": {"on_each_member's_sign": {"agree": 4, "disagree": 0}, "on_each_pair's_order": {"agree": 6, "disagree": 0}}, "PBE0-D3(BJ) against ωB97M-V": {"on_each_member's_sign": {"agree": 4, "disagree": 0}, "on_each_pair's_order": {"agree": 6, "disagree": 0}, "mean_difference": -0.065, "mean_absolute_difference_as_percent_of_the_mean_size": 0.7, "mean_absolute_difference_in_changes_between_members_as_percent_of_their_mean_size": 0.9}, "r²SCAN-D4 against ωB97M-V": {"on_each_member's_sign": {"agree": 4, "disagree": 0}, "on_each_pair's_order": {"agree": 6, "disagree": 0}, "mean_difference": -0.0575, "mean_absolute_difference_as_percent_of_the_mean_size": 0.6, "mean_absolute_difference_in_changes_between_members_as_percent_of_their_mean_size": 2.5}, "B2GP-PLYP-D3(BJ) against ωB97M-V": {"on_each_member's_sign": {"agree": 4, "disagree": 0}, "on_each_pair's_order": {"agree": 6, "disagree": 0}, "mean_difference": 0.15, "mean_absolute_difference_as_percent_of_the_mean_size": 2.0, "mean_absolute_difference_in_changes_between_members_as_percent_of_their_mean_size": 16.8}}}, {"quantity": "the threshold at 0 K of dissociative attachment, with the electron on what remains, in eV", "methods_and_checks": ["A threshold is the least energy that an electron has to bring for the parts at rest, with no barrier or resonance calculated, and a negative one means that the step gives out energy. Single points in PySCF, in a triple-zeta basis with diffuse functions (quadruple zeta for CCSD(T)), on ωB97X-D3(BJ) structures, with a shared spin–orbit shift and, unless the value is vertical, zero-point energy. A member may never have been made. Each ion has the lowest form that any start reached. Other isomers weren't searched for, and may lie lower. Thresholds of attachment aren't checked against measurements."], "members": [{"member": "e⁻ + Ru(EtCp)2 → Ru(EtCp)⁻ + EtCp (X = EtCp, ethylcyclopentadienyl)", "note": "The methods disagree on the spin of Ru(EtCp)⁻: the quintet is lower in ωB97M-V, by up to 0.06 eV. The relaxed Ru(EtCp)⁻ is taken as the triplet in every method.", "ωB97M-V": 5.53, "PBE0-D3(BJ)": 5.34, "r²SCAN-D4": 5.15, "B2GP-PLYP-D3(BJ)": 5.82}, {"member": "e⁻ + Ru(EtCp)(dmpd) → Ru(EtCp)⁻ + dmpd (X = dmpd, 2,4-dimethylpentadienyl)", "note": "The methods disagree on the spin of Ru(EtCp)⁻: the quintet is lower in ωB97M-V, by up to 0.06 eV. The relaxed Ru(EtCp)⁻ is taken as the triplet in every method. In the reference determinant of B2GP-PLYP-D3(BJ), dmpd is a mixture of spins (⟨S²⟩ is 0.94, against 0.75 for a pure doublet), which makes B2GP-PLYP-D3(BJ) less sure.", "ωB97M-V": 4.78, "PBE0-D3(BJ)": 4.59, "r²SCAN-D4": 4.44, "B2GP-PLYP-D3(BJ)": 5.22}, {"member": "e⁻ + Ru(EtCp)Me → Ru(EtCp)⁻ + CH3 (X = Me)", "note": "The methods disagree on the spin of Ru(EtCp)⁻: the quintet is lower in ωB97M-V, by up to 0.06 eV. The relaxed Ru(EtCp)⁻ is taken as the triplet in every method.", "ωB97M-V": 2.59, "PBE0-D3(BJ)": 2.42, "r²SCAN-D4": 2.28, "B2GP-PLYP-D3(BJ)": 2.52}, {"member": "e⁻ + Ru(EtCp)Et → Ru(EtCp)⁻ + C2H5 (X = Et)", "note": "Ru(EtCp)Et has 1 further Ru–C contact at a bonding distance (2.30 Å) and 1 further Ru–H contact at a bonding distance (1.82 Å). The methods disagree on the spin of Ru(EtCp)⁻: the quintet is lower in ωB97M-V, by up to 0.06 eV. The relaxed Ru(EtCp)⁻ is taken as the triplet in every method.", "ωB97M-V": 2.75, "PBE0-D3(BJ)": 2.58, "r²SCAN-D4": 2.45, "B2GP-PLYP-D3(BJ)": 2.75}], "agreement": {"margin": 0.05, "all methods": {"on_each_member's_sign": {"agree": 4, "disagree": 0}, "on_each_pair's_order": {"agree": 6, "disagree": 0}}, "PBE0-D3(BJ) against ωB97M-V": {"on_each_member's_sign": {"agree": 4, "disagree": 0}, "on_each_pair's_order": {"agree": 6, "disagree": 0}, "mean_difference": -0.18, "mean_absolute_difference_as_percent_of_the_mean_size": 4.6, "mean_absolute_difference_in_changes_between_members_as_percent_of_their_mean_size": 0.7}, "r²SCAN-D4 against ωB97M-V": {"on_each_member's_sign": {"agree": 4, "disagree": 0}, "on_each_pair's_order": {"agree": 6, "disagree": 0}, "mean_difference": -0.332, "mean_absolute_difference_as_percent_of_the_mean_size": 8.5, "mean_absolute_difference_in_changes_between_members_as_percent_of_their_mean_size": 2.5}, "B2GP-PLYP-D3(BJ) against ωB97M-V": {"on_each_member's_sign": {"agree": 4, "disagree": 0}, "on_each_pair's_order": {"agree": 6, "disagree": 0}, "mean_difference": 0.165, "mean_absolute_difference_as_percent_of_the_mean_size": 5.1, "mean_absolute_difference_in_changes_between_members_as_percent_of_their_mean_size": 16.8}}}]}